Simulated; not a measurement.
{"formula": "Nb2Ni3B2", "space_group": "Cmmm", "property": "optical response and colour of a metal", "method": {"name": "r²SCAN", "program": "dft", "known_error": "In our tests on 21 metals, its reflectance near 633 nm missed the measured one by 4 percentage points in the median, but by 19 to 28 in copper, TiN and AuAl₂, and in an earlier test by 38 in VN."}, "notes": ["The spectrum is that of independent particles, without local fields or spin–orbit coupling. The free electrons' damping isn't calculated, but taken as 0.1 eV. The transitions between bands are smeared by 0.1 eV, and their lifetimes, which would smooth peaks and dips, are left out.", "A reflectance is a flat surface's at normal incidence, and the colour is that of its mirror reflection in daylight. They and ε are means over polarisations. The film is free-standing and has that mean ε, and the sunlight is AM1.5G. The sphere is far smaller than the wavelength, and a value for a range is a mean over photon energy.", "The lowest plasmon is taken as the first energy at which ε₁ rises through zero with an ε₂ under 2, or under 5 if that zero is sharp. The strongest peak of energy loss can lie far higher. Over 8 eV ε₁ often grazes zero, so the plasmon can be many eV wide, and another zero could have counted. Its energy hasn't been tested against measurement."], "values": {"unscreened_plasma_energy_of_free_electrons_eV": 3.34, "least_unscreened_plasma_energy_over_polarisations_eV": 2.07, "polarisation_of_plasmon_and_onset": "along c", "lowest_plasmon_eV": 19.97, "interband_onset_eV": null, "reflectance_percent": {"450 nm": 53, "550 nm": 56, "633 nm": 58, "650 nm": 59}, "permittivity_at_633_nm": {"ε1": -0.67, "ε2": 25}, "interband_ε2": {"0.5 eV": 76, "0.75 eV": 57, "1 eV": 50, "1.25 eV": 41, "1.5 eV": 34, "2 eV": 25, "3 eV": 19, "5 eV": 8.7}, "plasmonic_quality_−ε1/ε2_at_633_nm": 0.03, "colour_CIELAB": {"L*": 80, "a*": 0, "b*": 3, "C*": 3}, "sunlight_absorbed_by_an_opaque_piece_percent": 39, "daylight_through_a_10_nm_film_percent": 19, "width_of_hyperbolic_range_eV": 0.0, "absorption_of_a_small_sphere_in_water_um2_per_um3": {"400 to 700 nm": 12, "700 to 1350 nm": 3.7}, "mean_interband_ε2_from_800_to_2500_nm": 49}, "structure": {"cell": {"a": 3.044, "b": 15.551, "c": 3.273}, "sites": [["Nb", "4i", 0, 0.1664, 0], ["Ni", "2a", 0, 0, 0], ["Ni", "4j", 0, 0.4239, 0.5], ["B", "4j", 0, 0.2797, 0.5]], "relaxed_in": "r²SCAN", "starting_structure": "a calculated one from the Alexandria database"}, "ground_state": {"method": "r²SCAN", "program": "dft", "energy_above_hull_meV_per_atom": 104, "magnetic_order": "none"}, "notes_on_the_results": {"notes": ["The free electrons' plasma energy is 3.34 eV (3.7 along a, 2.1 along b and 3.9 along c). The plasmon is given for light polarised along c, where the crystal conducts best. That polarisation's ε₁ first rises through zero at 2.15 eV, but with an ε₂ of 18 that is too damped to count as a plasmon. The lowest zero that is sharp, or has little loss, is the plasmon at 19.97 eV.", "For light polarised along c, the ε₂ of the transitions between bands is already over 1 at 0.3 eV, the lowest energy that is looked at, so no onset is given. A clear window, in which it stays under 1 just above the plasmon, is looked for only where the plasmon lies under 5 eV.", "At 633 nm, by axis, ε is −4.3 + 22i along a, 5.0 + 35i along b and −2.6 + 19i along c. Depending on the polarisation, it reflects 59% along a, 60% along b and 55% along c, a contrast of 5 points.", "The absorption of a small sphere of it in water has no strong, clear peak between 0.5 and 5 eV, but rises to 57 μm² per μm³ by 5 eV. The sphere's plasmon needs ε₁ near −3.5 and a small ε₂.", "From 0.3 eV, the lowest energy that is looked at, to 3.05 eV, ε₁ is negative for one polarisation and positive for another, and that is the widest of several such stretches. But to count as hyperbolic it has to be larger in size than ε₂ in both, and no such range is 0.05 eV wide. Within that stretch it comes nearest at 0.31 eV, where ε is −75 + 182i along a, 33 + 65i along b and −92 + 181i along c."]}, "run_times": {"this_property": ["r²SCAN single point with independent-particle optics (7 atoms, 720 k-points, 360-point k-mesh for the optics, 97 bands, k·p interpolation between the k-points): 52 s on 4 vCPUs (AMD EPYC)."]}}